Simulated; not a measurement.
{"formula": "CsCuWS4", "space_group": "P2_1/m", "property": "electric field gradients and quadrupole couplings", "method": {"name": "r²SCAN+rVV10", "program": "dft", "known_error": "In our tests on 74 crystals, 83 quadrupole couplings of various elements lay typically 10% from the measured ones, and within 25% four times in five, though small ones can be far off."}, "notes": ["The gradients are for atoms at rest. Vzz is the tensor's principal value of largest size. A coupling is the size of eQVzz/h, for the isotope's tabulated quadrupole moment Q (Stone, IAEA, INDC(NDS)-0833, 2021). A site's number counts its element's sites in the structure's order.", "Spin–orbit coupling is left out, which can move the gradients at and beside W. In our tests it moved some heavy elements' by next to nothing, and Bi's in Bi₂Se₃ by over half.", "We haven't compared a gradient at W with measurement, so the known error doesn't cover it.", "The remaining notes are on the crystal's structure and ground state.", "r²SCAN+rVV10 puts Cu's and Ag's filled d levels too high, so such a compound's gap is typically 0.6 to 1.1 eV too narrow, and can close."], "caution": "Some of these results are doubtful; see the notes after them.", "structure": {"cell": {"a": 5.458, "b": 7.383, "c": 9.728, "beta": 106.13}, "sites": [["Cs", "2e", 0.1979, 0.25, 0.3629], ["Cu", "2e", 0.6485, 0.25, 0.7964], ["W", "2e", 0.1493, 0.25, 0.7958], ["S", "2e", 0.8134, 0.25, 0.6014], ["S", "2e", 1.0064, 0.25, 0.9851], ["S", "4f", 0.3849, 0.0067, 0.7971]], "relaxed_in": "r²SCAN+rVV10", "starting_structure": "a calculated one from the Alexandria database"}, "values": {"sites": {"Cs": {"Vzz_1e21_V_per_m2": -1.28, "asymmetry": 0.01, "isotope": "133Cs", "quadrupole_coupling_size_MHz": 0.106, "highest_NQR_line_MHz": 0.023}, "Cu": {"Vzz_1e21_V_per_m2": -1.57, "asymmetry": 0.29, "Vzz_axis": "at 33° to its shortest bond (to S)", "isotope": "63Cu", "quadrupole_coupling_size_MHz": 8.36, "highest_NQR_line_MHz": 4.24}, "W": {"Vzz_1e21_V_per_m2": -7.15, "asymmetry": 0.29}, "S1": {"Vzz_1e21_V_per_m2": -3.52, "asymmetry": 0.42, "isotope": "33S", "quadrupole_coupling_size_MHz": 5.91, "highest_NQR_line_MHz": 3.04}, "S2": {"Vzz_1e21_V_per_m2": 4.03, "asymmetry": 0.63, "isotope": "33S", "quadrupole_coupling_size_MHz": 6.76, "highest_NQR_line_MHz": 3.6}, "S3": {"Vzz_1e21_V_per_m2": 3.63, "asymmetry": 0.84, "isotope": "33S", "quadrupole_coupling_size_MHz": 6.1, "highest_NQR_line_MHz": 3.39}}}, "ground_state": {"method": "r²SCAN+rVV10", "program": "dft", "energy_above_hull_meV_per_atom": 41, "magnetic_order": "none"}, "notes_on_the_results": {"notes": ["By Löwdin's projections, Cu's d orbitals hold 9.67 electrons, and dxy + dx²−y² − (dxz + dyz)/2 − dz² is +0.03, with z along the axis of Vzz. These counts move charge from anions to cations, so they compare only between sites with like neighbours, and to about 0.03 electron. A positive imbalance makes Vzz more positive, but uneven p orbitals, which aren't counted, often outweigh it.", "Where the asymmetry is near 1, Vzz's sign and axis say little.", "The remaining notes are on the crystal's structure and ground state.", "The crystal lies 41 meV per atom above another structure of this formula, one from our own calculations in space group I-4."]}, "run_times": {"this_property": ["r²SCAN+rVV10 single point with electric field gradients (14 atoms, 108 k-points): 12 s on 16 vCPUs (Intel Xeon).", "r²SCAN+rVV10 single point (14 atoms, 108 k-points): 20 s on 16 vCPUs (Intel Xeon).", "Together these used 8.5 vCPU-minutes."]}}